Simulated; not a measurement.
{"formula": "BaSnSi3O9", "space_group": "P-6c2", "property": "point defect", "of": {"defect": "N on O's site", "site": ["O", "6k", 0.4173, 0.2774, 0.25]}, "method": {"name": "DD-RSH-CAM supercell at one k-point, with the atoms held where r²SCAN left them after a search in PBEsol, and corrected for its size", "program": "VASP 6.6.1, with our DFT code for the band gap and the permittivities, and pydefect 0.10.1 for the correction", "known_error": "Four deep acceptors' levels were 0.4 to 1.2 eV deeper than measured."}, "notes": ["VASP then ran DD-RSH-CAM on three of the defect's structures and on the perfect cell, with the atoms held. Those are the states that were stable in r²SCAN or might become so, and the hybrid hasn't tested any other charge. The valence-band top is the perfect cell's highest level, moved by r²SCAN's step from its k-point to the true top, and the gap of 8.3 eV is DD-RSH-CAM's by our DFT code. These values leave out spin–orbit coupling, which hardly changes the ground state's gap. DD-RSH-CAM's share of exact exchange falls from 100% at short range to 36% at long range, which is the inverse of the crystal's electronic permittivity, and is half way between at 0.3 Å.", "Only the nearest neighbours are listed, so longer bonds may be left out.", "In our tests on nine oxides of Zn, Cd or main-group metals, DD-RSH-CAM's gap was always wider than the measured one, by 0.7 eV on average. So this gap may be too wide, and levels may lie nearer one edge or both than is given.", "The remaining notes are on the crystal's structure and ground state.", "The gap in r²SCAN is typically 20 to 30% too narrow, by our tests."], "caution": "Some of these results are doubtful; see the notes after them.", "values": {"host_band_gap_eV": 8.32, "stable_charges": null, "transition_levels": [{"charges": "+1/0", "above_valence_band_eV": null, "below_conduction_band_eV": null}, {"charges": "0/-1", "above_valence_band_eV": 4.58, "below_conduction_band_eV": 3.74}]}, "structure": {"cell": {"a": 6.753, "c": 9.888}, "sites": [["Ba", "2a", 0, 0, 0], ["Sn", "2c", "1/3", "2/3", 0], ["Si", "6k", 0.4479, 0.0503, 0.25], ["O", "6k", 0.4173, 0.2774, 0.25], ["O", "12l", 0.0873, 0.41, 0.1144]], "relaxed_in": "r²SCAN", "starting_structure": "a measured one from the Crystallography Open Database"}, "ground_state": {"method": "r²SCAN", "program": "our DFT code", "energy_above_hull_meV_per_atom": 0, "magnetic_order": "none"}, "notes_on_the_results": {"notes": ["Charges from +1 to −1 were calculated, in a supercell of 84 atoms whose images lie 9.9 Å apart. There, at one mean-value k-point, away from Γ, VASP relaxed ten defect structures with PBEsol, and then, with r²SCAN, the best at each charge that the defect held. A relaxation stops, often at its first step in the second functional, once it is predicted to gain under 4 meV more in the first or 8 meV in the second, and that gain is counted. One that runs out of steps may have up to 50 meV left. The size correction (after Kumagai and Oba) uses a static permittivity of 7.2 to 8.1 by axis. Of two sites it is on the one that is lowest at a charge of −1, by 0.44 eV in PBEsol. Its other charges were started only there, and on another site its levels may differ.", "The study in r²SCAN has these doubts. At a charge of +1, but for the move of the valence-band top to HSE06's, holes are bound hardly more deeply than in the perfect crystal, if at all, and may lie on the host. So that charge isn't counted. Whether a charge more positive than 0 is stable isn't known, since that turns on an energy that this method can't give. The hybrid ran only on its structures, so a level beside a charge of +1 isn't settled here either.", "As the Fermi level rises through the gap, the defect's charge seems to go from +1 to 0, then −1. (+1/0) isn't settled, and came out 0.46 eV above the valence-band top and 7.85 eV below the conduction-band bottom. (0/−1) lies 4.58 eV above the valence-band top and 3.74 eV below the conduction-band bottom.", "Counting from the valence-band top, the study from r²SCAN's energies, in HSE06's gap of 5.8 eV, has (+1/0) at 0.26 eV; (0/−1) at 2.67 eV. That puts (+1/0) 5.54 eV and (0/−1) 3.13 eV below HSE06's conduction-band bottom. Not all of that study's levels are settled.", "At a charge of −1, it has 2 Si at 1.66 Å, where O had 2 Si at 1.64 Å. At a charge of 0, with one unpaired electron and 82% of the atoms' spin on one N, it has 2 Si at 1.73 Å, where O had 2 Si at 1.64 Å. At a charge of +1, it has 2 Si at 1.73 Å, where O had 2 Si at 1.64 Å.", "At a charge of +1, DD-RSH-CAM leaves a force of 3.4 eV/Å, net of any in the perfect cell, on an atom, so that state might gain up to some tenths of an eV by relaxing."]}, "run_times": {"this_property": ["Our DFT code, r²SCAN DFPT permittivity and Born charges with their ground state (28 atoms, 48 k-points, further k-points of its own for the field's response): 22 s on 16 vCPUs (Intel Xeon).", "Our DFT code, RPA@r²SCAN dielectric matrix at one q-point with its ground state (28 atoms, 4 k-points, 1,629 empty bands, 150 eV screening cutoff): 53 s on 16 vCPUs (AMD EPYC).", "Our DFT code, DD-RSH-CAM single point (28 atoms, 18 k-points): 62 s on 16 vCPUs (AMD EPYC).", "Our DFT code, DD-RSH-CAM's screened stand-in single point with band energies (28 atoms, 18 k-points, bands at 1 k-point): 2.2 min on 16 vCPUs (Intel Xeon).", "Our DFT code, r²SCAN single point (28 atoms, 48 k-points): 6 s on 16 vCPUs (AMD EPYC).", "Our DFT code, HSE06 single point with band energies (28 atoms, 18 k-points, bands at 1 k-point): 85 s on 16 vCPUs (AMD EPYC).", "Our DFT code, r²SCAN single point with band energies (28 atoms, 75 k-points, bands at 4 k-points): 21 s on 4 vCPUs (AMD EPYC).", "Our DFT code, r²SCAN DFPT Γ-point phonons, permittivity and Born charges with their ground state (28 atoms, 48 k-points, further k-points of its own for the field's response): 3.0 min on 4 vCPUs (AMD EPYC 9R45).", "pydefect, finite-size charge corrections, 11 runs: 2 to 4 s each on 4 vCPUs, summing to 29 s.", "Its runs, timed or not, include those on the perfect crystal, and the semilocal search for the defect's structures."]}}